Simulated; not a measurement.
{"material": "amorphous C₆₀B₄₀ at 2.356 g/cm³", "family": "covalent amorphous films", "design": {"base": "C", "second": "B", "second_percent": 40, "third": null, "third_percent": 0, "fourth": null, "fourth_percent": 0, "packing": 78}, "nominal_atomic_percent": {"B": 40.0, "C": 60.0}, "method": "One cell of this glass, which learned potentials quenched from the melt and DFT then relaxed. One cell's values scatter about the glass's. Springs hindered gas molecules from forming while it was hot, and where there is Si they also hinder any O from bonding to C or H. The density is an input. So fast a quench leaves far more dangling bonds than a real film has, and the composition may really crystallise or unmix. VASP then calculated the cells in r²SCAN+rVV10 at one k-point, without spin. A cell counts as relaxed if no force is over 0.15 eV/Å. A learned potential proposes how the ions follow a strain or a field, and directions in which it slides are pinned. That can leave one cell's modulus a fifth too high. The moduli are Voigt's averages, an upper bound. Neighbours are counted within 0.4 Å of the sum of their covalent radii but not across four-membered rings, and their means are over the atoms other than hydrogen. The mean bond length averages each kind of bond's median, and leaves out bonds to hydrogen. The formation energy is from the elements' crystals and molecules, whose runs had their own cutoff and k-meshes, with no correction. The electrons' responses are plain r²SCAN's. The spectrum is of independent electrons on a finer mesh, with the empty bands raised by HSE06's shift. The index is at 633 nm, from ε∞ in a finite field, with that spectrum's dispersion. A defect's absorption can pull a cell's index below √ε∞.", "check_against_measurements": {"summary": "Against measurements on deposited films, at their measured densities, this method's mean error, and its root-mean-square error in a change, were: Young's modulus 15% high and 31% (9 cases, and 4 with no value); index 31% high and 76% (10 cases, and 7 with no value); dielectric constant κ 4% low and 23% (13 cases, and 1 with no value). Over amorphous materials of all sorts, they were 1% high and 2% for 50 bond lengths, and 1% high and 13% for 53 coordination numbers. The index did no better than predicting no change. No formation energy or thermal conductivity was compared.", "properties": {"Young's modulus": {"bar": "missed, with an error in a change of 31%, against a bar of 22% and 143% for predicting no change", "least_change_taken_as_resolved": "37%"}, "dielectric constant κ": {"bar": "missed, with an error in a change of 23%, against a bar of 15% and 40% for predicting no change", "least_change_taken_as_resolved": "27%"}, "mean bond length": {"bar": "missed, with an error in a change of 2.7% among films, against a bar of 2% and 22% for predicting no change", "least_change_taken_as_resolved": "4%"}, "mean coordination number": {"bar": "missed, with an error in a change of 13% (15% among films), against a bar of 10% and 69% for predicting no change", "least_change_taken_as_resolved": "17%"}}, "failed": {"refractive index": "an error in a change of 76%, against a bar of 3.5% and 18% for predicting no change"}}, "atoms_in_the_cell": {"B": 40, "C": 60}, "density_g_per_cm3": 2.356, "youngs_modulus_gpa": 297.899, "mean_coordination": 3.68, "mean_bond_length_angstrom": 1.585, "formation_energy_ev_per_atom": 0.429, "pressure_gpa": 0.352, "bulk_modulus_gpa": 195.9, "shear_modulus_gpa": 119.489, "hse06_gap_between_levels_at_gamma_ev": 0.999, "failures": ["It gave no response to a field. Its ε∞ was very uneven or far too large, as a level in the gap can make it, and is left out."], "structure_from_the_learned_potential": {"cubic_cell_side_angstrom": 9.332, "positions_angstrom": {"B": [[0.924, 7.228, 1.248], [1.868, 5.427, 1.444], [7.727, 0.518, 0.337], [6.25, 4.824, 5.606], [4.04, 6.021, 8.902], [0.144, 7.742, 7.933], [1.632, 3.988, 8.709], [1.744, 2.127, 9.033], [2.836, 7.924, 1.073], [7.952, 6.611, 5.422], [6.253, 4.149, 2.829], [4.111, 3.56, 0.337], [3.096, 1.433, 8.278], [0.931, 0.423, 1.246], [7.549, 3.225, 3.942], [5.476, 0.789, 8.573], [7.575, 0.212, 7.456], [5.809, 8.337, 2.537], [7.217, 2.76, 8.658], [4.801, 3.132, 3.009], [2.755, 1.891, 2.122], [0.87, 3.375, 3.271], [1.681, 9.159, 3.318], [2.412, 2.902, 6.095], [0.942, 4.924, 6.068], [5.521, 2.755, 5.46], [6.277, 2.209, 3.164], [8.395, 6.594, 0.049], [0.089, 0.452, 8.134], [0.642, 8.878, 5.848], [7.888, 2.571, 6.222], [0.109, 5.598, 1.26], [8.28, 1.828, 3.13], [4.051, 0.789, 4.183], [7.173, 5.619, 7.753], [9.047, 4.967, 8.854], [3.469, 8.348, 6.238], [3.584, 5.073, 5.802], [2.155, 6.077, 7.676], [4.753, 1.564, 1.09]], "C": [[4.313, 8.839, 5.076], [4.673, 7.471, 8.593], [6.121, 7.692, 8.846], [9.168, 9.277, 0.279], [0.89, 4.26, 0.768], [6.723, 6.191, 6.349], [1.44, 1.881, 1.233], [3.963, 6.635, 1.761], [4.863, 4.936, 4.92], [1.099, 2.134, 6.402], [3.988, 2.82, 1.705], [0.535, 3.092, 1.691], [9.267, 7.81, 0.188], [9.198, 5.666, 5.128], [8.339, 2.778, 1.785], [3.028, 3.079, 8.607], [0.985, 4.937, 7.685], [4.135, 0.617, 9.251], [6.879, 6.539, 9.138], [9.186, 2.632, 4.171], [2.273, 4.305, 5.283], [5.897, 2.017, 7.773], [6.278, 7.826, 3.937], [5.577, 7.119, 6.208], [9.105, 5.457, 3.815], [9.287, 2.357, 5.604], [3.518, 2.56, 7.188], [5.387, 7.913, 5.034], [2.804, 0.907, 3.321], [7.952, 0.318, 2.958], [7.618, 7.686, 4.329], [1.071, 1.575, 7.77], [2.032, 4.226, 3.809], [4.042, 8.483, 0.265], [6.367, 5.136, 9.216], [3.582, 5.899, 7.126], [8.535, 8.639, 3.79], [4.935, 2.551, 6.892], [7.702, 4.096, 2.431], [7.306, 1.741, 7.308], [4.357, 7.26, 7.062], [4.646, 7.859, 1.622], [2.885, 6.359, 0.701], [5.013, 4.98, 3.503], [5.003, 4.803, 9.26], [8.68, 5.203, 2.578], [1.616, 8.46, 1.911], [8.814, 8.775, 6.985], [6.237, 1.475, 1.701], [6.613, 9.07, 8.677], [6.766, 0.155, 2.221], [7.429, 2.046, 0.754], [1.981, 8.348, 6.516], [6.944, 3.488, 5.41], [3.885, 5.628, 2.792], [0.519, 8.863, 4.319], [1.544, 7.45, 7.451], [5.02, 2.058, 4.166], [2.581, 5.094, 2.845], [7.507, 4.324, 8.609]]}}, "structure_relaxed_by_dft": {"cubic_cell_side_angstrom": 9.332, "positions_angstrom": {"B": [[0.993, 7.221, 1.291], [1.82, 5.491, 1.496], [7.786, 0.558, 0.215], [6.252, 4.767, 5.561], [4.02, 6.047, 8.92], [0.182, 7.822, 8.043], [1.632, 4.04, 8.709], [1.713, 2.165, 9.029], [2.743, 8.021, 1.012], [7.902, 6.6, 5.418], [6.151, 4.252, 2.797], [4.113, 3.591, 0.355], [3.114, 1.524, 8.3], [0.935, 0.446, 1.262], [7.718, 3.242, 3.95], [5.485, 0.803, 8.553], [7.568, 0.186, 7.431], [5.77, 8.334, 2.557], [7.143, 2.768, 8.647], [5.171, 2.868, 2.802], [2.777, 1.93, 2.158], [0.921, 3.307, 3.267], [1.633, 9.281, 3.361], [2.387, 2.954, 6.092], [0.946, 4.966, 6.096], [5.57, 2.658, 5.378], [6.505, 1.601, 3.252], [8.352, 6.606, 0.152], [0.139, 0.443, 8.099], [0.623, 8.786, 5.859], [7.909, 2.489, 6.167], [0.052, 5.583, 1.27], [8.33, 1.812, 3.067], [4.044, 0.762, 4.184], [7.058, 5.561, 7.71], [9.056, 4.91, 8.903], [3.446, 8.285, 6.209], [3.593, 5.125, 5.801], [2.15, 6.108, 7.679], [4.743, 1.542, 1.041]], "C": [[4.273, 8.801, 5.057], [4.667, 7.498, 8.643], [6.123, 7.713, 8.835], [9.21, 9.291, 0.265], [0.893, 4.28, 0.784], [6.664, 6.134, 6.322], [1.457, 1.892, 1.238], [3.906, 6.69, 1.78], [4.853, 4.986, 4.916], [1.124, 2.124, 6.37], [4.053, 2.784, 1.694], [0.546, 3.098, 1.693], [9.266, 7.761, 0.283], [9.21, 5.725, 5.16], [8.334, 2.776, 1.772], [3.022, 3.126, 8.606], [0.95, 4.98, 7.696], [4.127, 0.65, 9.187], [6.896, 6.549, 9.045], [9.243, 2.612, 4.16], [2.29, 4.356, 5.299], [5.901, 2.042, 7.748], [6.227, 7.784, 3.928], [5.547, 7.1, 6.214], [9.105, 5.52, 3.845], [9.309, 2.262, 5.567], [3.527, 2.635, 7.154], [5.349, 7.865, 5.04], [2.755, 1.016, 3.403], [7.933, 0.328, 2.938], [7.563, 7.714, 4.359], [1.074, 1.615, 7.758], [2.022, 4.257, 3.839], [4.006, 8.529, 0.275], [6.345, 5.112, 9.181], [3.585, 5.917, 7.159], [8.482, 8.651, 3.811], [4.934, 2.564, 6.831], [7.657, 4.095, 2.53], [7.292, 1.675, 7.241], [4.352, 7.271, 7.1], [4.602, 7.904, 1.64], [2.833, 6.427, 0.725], [5.023, 5.124, 3.54], [4.99, 4.816, 9.288], [8.637, 5.225, 2.618], [1.601, 8.491, 1.994], [8.837, 8.769, 7.008], [6.238, 1.438, 1.602], [6.607, 9.077, 8.686], [6.688, 0.168, 2.242], [7.418, 2.043, 0.725], [1.963, 8.319, 6.507], [6.98, 3.44, 5.347], [3.865, 5.688, 2.822], [0.448, 8.88, 4.325], [1.564, 7.502, 7.541], [5.21, 1.84, 4.117], [2.573, 5.138, 2.878], [7.523, 4.31, 8.592]]}}, "run_times": ["melt and quenches on learned NEPs in LAMMPS, and an anneal on PET-MAD-S 1.6, 6 runs (100 atoms): 3,698 to 3,857 s each on 4 vCPUs (Intel Xeon).", "r²SCAN+rVV10 relaxation in VASP, 6 runs (100 atoms): 366 to 933 s each on 16 vCPUs (AMD EPYC, Intel Xeon).", "r²SCAN response to a field in VASP, with no result, 3 runs: 40 to 46 s each on 16 vCPUs (AMD EPYC, Intel Xeon).", "r²SCAN+rVV10 elastic constants in VASP, 6 runs (100 atoms): 555 to 897 s each on 16 vCPUs (AMD EPYC, Intel Xeon).", "HSE06 levels in VASP, 4 runs (100 atoms): 44 to 60 s each on 16 vCPUs (AMD EPYC, Intel Xeon).", "r²SCAN optical spectrum in VASP, 4 runs (100 atoms): 258 to 269 s each on 16 vCPUs (AMD EPYC, Intel Xeon).", "r²SCAN response to a field in VASP (100 atoms): 1,010 s on 16 vCPUs (AMD EPYC).", "r²SCAN+rVV10 force constants in VASP (100 atoms): 598 s on 16 vCPUs (AMD EPYC)."]}